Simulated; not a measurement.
{"formula": "Sc2Pt2Ag", "space_group": "P4/mbm", "property": "plasma frequency and Fermi velocity", "method": {"name": "r²SCAN", "program": "The DFT code and BoltzTraP2 26.3.1", "known_error": "In our tests on 28 metals, its plasma frequencies missed the measured ones by 13% in the median and were mostly too high, most of all in the magnets Fe and FeSn, at 1.7 and 2.6 times the measured."}, "notes": ["BoltzTraP2 interpolated the bands from 13509 irreducible k-points. The sums over the Fermi surface are at 300 K, without spin–orbit coupling. The plasma frequency is Drude's, unscreened. All electrons are taken to have one mean free path λ, which isn't calculated. Correlations that make electrons heavier are left out."], "structure": {"cell": {"a": 7.468, "c": 3.32}, "sites": [["Sc", "4g", 0.1627, 0.6627, 0], ["Pt", "4h", 0.3647, 0.8647, 0.5], ["Ag", "2b", 0, 0, 0.5]], "relaxed_in": "r²SCAN", "starting_structure": "a calculated one from the Alexandria database"}, "values": {"plasma_frequency_eV": 4.55, "rms_fermi_velocity_1e5_m_per_s": 4.84, "resistivity_times_mean_free_path_1e-16_ohm_m2": 12.8, "lowest_plasma_frequency_eV": 4.08, "highest_plasma_frequency_eV": 5.37, "resistivity_times_mean_free_path_along_best_axis_1e-16_ohm_m2": 10.3, "resistivity_times_mean_free_path_along_worst_axis_1e-16_ohm_m2": 14.6}, "ground_state": {"method": "r²SCAN", "program": "dft", "energy_above_hull_meV_per_atom": 54, "magnetic_order": "none"}, "notes_on_the_results": {"notes": ["The plasma frequency is 4.08 eV in the ab plane and 5.37 along c, with a root mean square of 4.55. On their own k-mesh, these sums have 0.63 states per eV and atom at the Fermi level.", "The resistivity times λ is 14.6 × 10⁻¹⁶ Ω m² in the ab plane and 10.3 along c, with a harmonic mean of 12.8."]}, "run_times": {"this_property": ["r²SCAN single point with band energies (10 atoms, 252 k-points, bands at 54 k-points): 16 s on 4 vCPUs (AMD EPYC).", "r²SCAN single point with band energies, 30 runs (10 atoms, 252 k-points): from 9 s (bands at 126 k-points) to 33 s (bands at 965 k-points) on 16 vCPUs (AMD EPYC), summing to 12 min.", "BoltzTraP2, band interpolation and Boltzmann transport, 5 runs (10 atoms, 8 bands): from 8 s (54 irreducible k-points) to 35 s (1,900 irreducible k-points) on 4 vCPUs, summing to 72 s.", "BoltzTraP2, band interpolation and Boltzmann transport, 2 runs (10 atoms, 8 bands): 2.7 min (5,005 irreducible k-points) and 18 min (13,509 irreducible k-points) on 32 vCPUs (AMD EPYC).", "Together these used 14 vCPU-hours."]}}